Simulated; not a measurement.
{"material": "amorphous SiO₂/largely crystalline HfO₂ with an oxide layer of 75% Ge and 25% Al", "family": "dipole layers between amorphous silica and largely crystalline hafnia", "design": {"dopant": "Ge", "codopant": "Al", "share": 25}, "added_cations_1e14_per_cm2": {"Al": 1.81, "Ge": 5.44}, "method": "Learned potentials made this structure. NEP89 quenched the two films, and PET-MAD relaxed them, and then, with every mass set to 25 u, melted the middle of the stack at 5000 K, held it at 3200 K for 4.5 ps, cooled it to 1400 K in 9 ps and then to 100 K, and relaxed it. r²SCAN at 500 eV (PAW, Γ point, dipole correction) then relaxed it for up to 12 steps, towards 0.12 eV/Å. Atoms tagged 0 stayed where the potentials put them, and those tagged 2 moved as one body. The undoped stacks' and crystalline oxides' values were calculated beforehand in the DFT code, with the same PAW files. A threshold shift is the vacuum step of a blank, which is the same stack with a layer of HfO₂, less this stack's.", "check_against_measurements": "This method missed its check: for six elements, differences between mean shifts were 0.32 V off, where 0.25 was allowed and predicting no change gives 0.44. That supports a large change's direction, and not its size. The other quantities are unchecked. Measured with Al alone, in other stacks: +40 mV for each 10¹⁴/cm² (Suarez-Segovia et al., IEEE Electron Device Letters), and +0.12 V for 0.56 nm of its oxide (Zheng et al., IEEE Transactions on Electron Devices, 2022). No measured shift was compared for Ge.", "limits": "There is no silicon channel, gate metal or fixed charge, and the layer was put at the interface by hand. The potentials have no explicit long-range electrostatics. PET-MAD's energies favour large dipoles more than r²SCAN's do, so it probably exaggerates differences between layers. The slab's free faces can set its gap. The melt's height is fixed by an assumed volume for each oxide, which the added thickness mostly repeats.", "note": "This is one small glass. Its step scatters from glass to glass by 0.6 to 1.2 V, depending on the layer, so only the mean of many is a prediction. A state's shares are as the DFT code divides it among the atoms, and another division would give other shares.", "zero_of_the_shifts": "The blank only adds HfO₂ to HfO₂, which should shift nothing, yet its vacuum step lies 0.26 ± 0.05 V from that of the stack with no layer, for an unknown cause. So the zero of these shifts is unsure by about that much, and those from the blank were mostly more negative than the measured ones.", "threshold_shift_of_all_cells_V": {"mean": 0.017, "standard_error": 0.077, "cells": 126, "mean_from_the_stack_with_no_layer": 0.277}, "r2SCAN": {"vacuum_step_hafnia_less_silica_eV": -1.027, "slab_gap_eV": 4.183, "highest_filled_state_shares": {"O": 0.95, "Si": 0.0, "Hf": 0.05, "Ge": 0.0, "Al": 0.0}, "lowest_empty_state_shares": {"O": 0.55, "Si": 0.01, "Hf": 0.21, "Ge": 0.22, "Al": 0.01}, "threshold_shift_V": -0.675, "largest_force_left_eV_per_angstrom": 0.062, "dopants": {"Al": {"effective_coordination_number": 4.32, "oxygen_bond_angstrom": 1.806, "share_of_its_oxygens_on_Si": 0.5, "share_of_its_oxygens_on_Hf": 0.38}, "Ge": {"effective_coordination_number": 3.96, "oxygen_bond_angstrom": 1.748, "share_of_its_oxygens_on_Si": 0.27, "share_of_its_oxygens_on_Hf": 0.64}}, "Si_O_Si_bridges": 43, "oxygens_on_one_Si": 10, "O_O_bonds": 0}, "structure_from_the_learned_potentials": {"cell_angstrom": [10.5, 10.5, 29.0], "elements": "O O O O O Si Si Si Si O Si Si O O O O O O O O Si Si O O Si Si O O O O Si O O Si Si O O Si O O Si Si Si Si O Si O O O O O O Si Si O O O Si O O O O O Si O O O O O Si O O Hf O Hf Hf Hf Hf O O O O O O O O O O O Hf O O O O O O O O O O O O O O Hf Hf Hf O O O O O Hf Hf Hf O O O O O Hf Hf Hf Hf Hf Hf O Hf O Hf Hf O O O O O Hf Hf O O Hf O O O O O O O O Ge Ge O Ge O O Ge O O Ge O O Ge O O O Al Al", "tags": "01101001111001001110010101100011110000111111101110000111000000000011100122111121112121122122212112121221121221212121121212212222112211112122211211111111111111111111111", "positions_angstrom": [[1.5, 6.109, 8.714], [9.866, 2.426, 11.612], [3.517, 1.263, 14.619], [9.453, 1.032, 5.387], [1.068, 9.748, 12.633], [4.208, 8.184, 6.392], [9.647, 2.476, 6.182], [1.161, 8.35, 11.77], [2.186, 2.132, 14.414], [3.893, 9.203, 10.688], [7.906, 4.16, 9.607], [3.072, 6.487, 8.58], [7.533, 4.379, 8.083], [9.888, 5.004, 12.13], [8.498, 3.562, 5.768], [2.8, 2.696, 7.706], [2.452, 1.649, 10.115], [1.469, 3.918, 10.836], [5.254, 7.165, 11.99], [9.347, 2.106, 7.745], [7.524, 4.675, 6.497], [10.374, 3.873, 11.078], [7.769, 8.031, 7.825], [6.267, 4.485, 12.619], [6.704, 9.218, 7.855], [0.274, 7.144, 9.104], [7.953, 6.83, 12.322], [3.265, 4.152, 5.622], [8.193, 6.123, 6.112], [9.105, 8.671, 5.585], [2.54, 2.782, 11.317], [5.664, 2.047, 13.381], [9.095, 0.586, 9.91], [6.27, 0.678, 12.589], [9.963, 10.041, 5.898], [0.976, 9.902, 5.379], [5.645, 8.907, 6.67], [2.952, 1.328, 8.57], [5.546, 0.617, 11.163], [4.083, 3.303, 11.536], [9.43, 6.51, 11.749], [3.905, 7.662, 11.224], [8.571, 1.654, 11.026], [4.984, 3.546, 12.887], [9.582, 6.706, 10.124], [2.338, 2.895, 6.149], [7.841, 0.906, 12.262], [3.739, 6.608, 10.029], [7.035, 5.377, 10.236], [3.351, 7.867, 7.745], [0.69, 3.065, 6.017], [9.98, 10.101, 7.52], [4.397, 5.188, 6.26], [4.949, 10.211, 9.981], [5.989, 9.18, 9.305], [4.16, 4.208, 14.07], [5.934, 4.643, 6.057], [2.359, 10.478, 5.994], [3.961, 5.355, 7.828], [3.424, 9.337, 5.572], [2.252, 0.192, 7.626], [2.692, 1.472, 5.399], [4.458, 0.77, 8.834], [8.807, 7.499, 6.718], [10.143, 7.243, 7.582], [4.354, 6.725, 5.645], [0.969, 8.328, 10.106], [9.538, 4.178, 9.715], [7.541, 2.718, 10.304], [9.003, 0.622, 8.302], [7.481, 0.161, 7.872], [2.567, 7.617, 12.134], [3.92, 4.956, 23.193], [5.07, 3.205, 23.617], [8.062, 8.437, 19.467], [5.523, 3.25, 18.159], [0.104, 6.597, 18.233], [0.317, 10.204, 18.142], [10.32, 3.215, 23.621], [1.542, 10.254, 19.933], [6.53, 5.037, 18.011], [2.416, 0.076, 17.481], [2.628, 3.213, 23.568], [9.242, 6.783, 19.759], [5.391, 4.957, 21.804], [0.92, 1.697, 18.212], [9.322, 3.101, 19.343], [5.39, 8.458, 21.801], [10.317, 10.214, 23.616], [6.41, 9.011, 15.271], [7.875, 10.212, 23.567], [7.917, 8.462, 21.61], [5.391, 1.46, 21.798], [9.272, 2.9, 16.114], [2.625, 10.21, 23.564], [9.051, 0.595, 17.53], [9.365, 10.136, 19.716], [2.669, 1.465, 21.609], [1.593, 3.202, 20.041], [2.668, 8.464, 21.604], [0.923, 1.149, 14.712], [5.067, 10.209, 23.614], [5.065, 6.707, 23.616], [7.132, 2.001, 17.835], [5.25, 6.678, 17.727], [1.256, 10.215, 22.091], [2.673, 1.474, 19.404], [7.918, 4.961, 21.612], [10.316, 6.711, 23.617], [4.086, 5.028, 17.178], [7.873, 6.715, 23.567], [1.335, 4.921, 17.962], [6.509, 3.209, 22.092], [8.268, 1.43, 19.517], [1.259, 3.215, 22.093], [4.724, 1.238, 18.501], [6.735, 6.811, 19.833], [7.92, 1.464, 21.61], [5.63, 7.334, 15.851], [7.877, 3.212, 23.568], [2.707, 4.907, 19.473], [3.918, 8.458, 23.19], [9.168, 8.462, 23.195], [7.982, 5.035, 19.464], [6.505, 6.709, 22.092], [9.171, 4.961, 23.196], [2.624, 6.714, 23.56], [3.923, 1.458, 23.192], [1.458, 6.618, 19.966], [10.469, 3.415, 17.675], [6.506, 10.21, 22.091], [0.14, 8.464, 21.805], [2.135, 3.321, 15.538], [6.771, 3.232, 19.961], [3.966, 6.579, 19.396], [3.925, 3.311, 19.344], [9.172, 1.464, 23.196], [2.738, 8.283, 19.454], [0.141, 1.468, 21.805], [2.669, 4.959, 21.607], [1.254, 6.713, 22.088], [9.16, 8.314, 17.686], [4.107, 9.724, 19.794], [0.139, 4.963, 21.803], [0.056, 6.695, 16.126], [5.923, 9.914, 13.527], [2.047, 2.405, 12.805], [7.027, 0.819, 15.377], [5.038, 2.805, 16.209], [9.586, 8.073, 15.935], [8.163, 1.618, 16.42], [4.923, 10.233, 16.154], [1.17, 9.968, 14.383], [2.6, 9.085, 14.924], [0.056, 9.541, 15.723], [5.435, 10.156, 18.782], [8.219, 8.369, 14.961], [6.797, 10.341, 19.937], [3.314, 9.52, 16.453], [3.711, 8.174, 17.522], [10.447, 7.528, 12.456], [6.528, 5.984, 11.781], [9.243, 5.087, 17.892], [6.384, 8.833, 17.99], [1.171, 8.359, 18.161], [5.167, 1.342, 15.208], [3.756, 4.018, 15.748]]}, "structure_after_r2SCAN": {"cell_angstrom": [10.5, 10.5, 29.0], "elements": "O O O O O Si Si Si Si O Si Si O O O O O O O O Si Si O O Si Si O O O O Si O O Si Si O O Si O O Si Si Si Si O Si O O O O O O Si Si O O O Si O O O O O Si O O O O O Si O O Hf O Hf Hf Hf Hf O O O O O O O O O O O Hf O O O O O O O O O O O O O O Hf Hf Hf O O O O O Hf Hf Hf O O O O O Hf Hf Hf Hf Hf Hf O Hf O Hf Hf O O O O O Hf Hf O O Hf O O O O O O O O Ge Ge O Ge O O Ge O O Ge O O Ge O O O Al Al", "tags": "01101001111001001110010101100011110000111111101110000111000000000011100122111121112121122122212112121221121221212121121212212222112211112122211211111111111111111111111", "positions_angstrom": [[1.5, 6.109, 8.714], [9.89, 2.484, 11.57], [3.45, 1.26, 14.436], [9.453, 1.032, 5.387], [1.092, 9.853, 12.397], [4.208, 8.184, 6.392], [9.647, 2.476, 6.182], [1.168, 8.397, 11.662], [2.142, 2.168, 14.272], [3.908, 9.237, 10.704], [7.892, 4.196, 9.61], [3.072, 6.487, 8.58], [7.533, 4.379, 8.083], [9.983, 5.067, 12.108], [8.498, 3.562, 5.768], [2.8, 2.696, 7.706], [2.422, 1.642, 10.09], [1.473, 3.968, 10.694], [5.264, 7.2, 11.98], [9.347, 2.106, 7.745], [7.524, 4.675, 6.497], [10.395, 3.929, 11.032], [7.769, 8.031, 7.825], [6.251, 4.51, 12.572], [6.704, 9.218, 7.855], [0.28, 7.15, 9.083], [7.976, 6.811, 12.309], [3.265, 4.152, 5.622], [8.193, 6.123, 6.112], [9.105, 8.671, 5.585], [2.534, 2.843, 11.208], [5.604, 2.08, 13.239], [9.095, 0.606, 9.909], [6.288, 0.702, 12.526], [9.963, 10.041, 5.898], [0.976, 9.902, 5.379], [5.645, 8.907, 6.67], [2.952, 1.328, 8.57], [5.646, 0.645, 11.063], [4.083, 3.349, 11.385], [9.462, 6.554, 11.738], [3.91, 7.686, 11.214], [8.592, 1.694, 11.018], [4.95, 3.578, 12.758], [9.591, 6.748, 10.115], [2.338, 2.895, 6.149], [7.869, 0.955, 12.264], [3.762, 6.63, 10.016], [7.011, 5.422, 10.206], [3.351, 7.867, 7.745], [0.69, 3.065, 6.017], [9.98, 10.101, 7.52], [4.397, 5.188, 6.26], [4.968, 10.212, 9.963], [5.976, 9.149, 9.29], [4.06, 4.246, 13.89], [5.934, 4.643, 6.057], [2.359, 10.478, 5.994], [3.961, 5.355, 7.828], [3.424, 9.337, 5.572], [2.252, 0.192, 7.626], [2.692, 1.472, 5.399], [4.458, 0.77, 8.834], [8.807, 7.499, 6.718], [10.143, 7.243, 7.582], [4.354, 6.725, 5.645], [0.983, 8.357, 10.015], [9.519, 4.245, 9.702], [7.553, 2.755, 10.309], [9.003, 0.622, 8.302], [7.481, 0.161, 7.872], [2.541, 7.627, 12.073], [3.882, 4.974, 22.792], [5.032, 3.223, 23.217], [8.073, 8.477, 19.067], [5.478, 3.267, 17.9], [0.092, 6.618, 17.854], [0.29, 10.217, 17.749], [10.282, 3.233, 23.221], [1.542, 10.261, 19.557], [6.544, 5.014, 17.649], [2.391, 0.082, 17.155], [2.59, 3.23, 23.168], [9.203, 6.793, 19.382], [5.353, 4.974, 21.403], [0.867, 1.686, 17.841], [9.289, 3.14, 18.954], [5.352, 8.476, 21.401], [10.279, 10.232, 23.216], [6.398, 8.978, 15.159], [7.837, 10.23, 23.166], [7.879, 8.48, 21.209], [5.353, 1.477, 21.398], [9.296, 2.91, 15.775], [2.588, 10.227, 23.164], [8.993, 0.584, 17.174], [9.367, 10.138, 19.349], [2.632, 1.482, 21.208], [1.519, 3.249, 19.6], [2.63, 8.481, 21.204], [0.868, 1.193, 14.512], [5.03, 10.226, 23.213], [5.027, 6.724, 23.216], [7.106, 2.041, 17.496], [5.308, 6.69, 17.542], [1.218, 10.232, 21.69], [2.629, 1.506, 19.035], [7.881, 4.978, 21.211], [10.278, 6.729, 23.217], [4.046, 4.993, 17.058], [7.836, 6.733, 23.167], [1.344, 4.981, 17.557], [6.471, 3.226, 21.691], [8.269, 1.445, 19.14], [1.221, 3.233, 21.693], [4.679, 1.289, 18.2], [6.675, 6.882, 19.335], [7.882, 1.482, 21.21], [5.678, 7.255, 15.614], [7.84, 3.23, 23.168], [2.719, 4.937, 19.062], [3.88, 8.475, 22.789], [9.13, 8.479, 22.794], [8.014, 5.01, 19.056], [6.467, 6.726, 21.692], [9.134, 4.979, 22.795], [2.586, 6.731, 23.16], [3.886, 1.476, 22.792], [1.427, 6.628, 19.566], [10.524, 3.446, 17.304], [6.469, 10.228, 21.691], [0.102, 8.481, 21.404], [2.08, 3.328, 15.426], [6.764, 3.248, 19.601], [3.955, 6.614, 19.127], [3.907, 3.311, 19.134], [9.134, 1.482, 22.796], [2.71, 8.309, 19.085], [0.104, 1.485, 21.405], [2.631, 4.976, 21.206], [1.216, 6.73, 21.688], [9.138, 8.292, 17.297], [4.166, 9.65, 19.353], [0.102, 4.98, 21.402], [0.047, 6.692, 15.73], [5.85, 9.94, 13.419], [2.016, 2.527, 12.691], [6.97, 0.869, 15.112], [4.976, 2.833, 15.956], [9.577, 8.066, 15.546], [8.148, 1.672, 16.089], [4.874, 10.257, 15.969], [1.174, 10.034, 14.141], [2.583, 9.093, 14.623], [0.041, 9.548, 15.426], [5.435, 10.214, 18.34], [8.189, 8.432, 14.634], [6.781, 10.368, 19.525], [3.278, 9.484, 16.164], [3.691, 8.107, 17.168], [10.447, 7.629, 12.412], [6.532, 6.017, 11.762], [9.264, 5.097, 17.498], [6.45, 8.935, 17.514], [1.154, 8.38, 17.771], [5.115, 1.344, 15.004], [3.704, 4.058, 15.574]]}, "run_times": ["melt and quench of 2 cells with the learned potential PET-MAD, 64 runs (167 atoms): 1,915 to 5,042 s each on 4 vCPUs (AMD EPYC, Intel Xeon).", "r²SCAN relaxation, 128 runs (167 atoms): 102 to 1,306 s each on 16 vCPUs (AMD EPYC, Intel Xeon).", "HSE06 single point, 4 runs (167 atoms): 376 to 426 s each on 16 vCPUs (AMD EPYC)."]}